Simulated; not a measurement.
{"material": "amorphous Zr₆₂Ni₂₁Cu₁₇", "nominal_atomic_percent": {"Cu": 17.0, "Ni": 21.0, "Zr": 62.0}, "how_its_cells_were_made": "The learned potential PET-MAD-S 1.6 cooled 6 melts of about 100 atoms (starting temperature 1800 to 2100 K) at 14 to 17 K/ps, with its pressure corrected to DFT's, to 45% of their starting temperature, and then to 300 K in a few ps. VASP, in r²SCAN at one k-point, without spin, then relaxed each glass's atoms and volume at 0 K. So fast a quench leaves more disorder than a real glass has, and the composition may really crystallise or unmix.", "cell": "Number 3 of 6. One cell's values scatter about the glass's.", "atoms_in_the_cell": {"Cu": 18, "Ni": 21, "Zr": 63}, "structure": {"method": "A learned potential's quench, relaxed in r²SCAN by VASP.", "cubic_cell_side_angstrom": 12.331, "positions_angstrom": {"Cu": [[6.08, 11.66, 10.36], [2.42, 3.69, 9.4], [1.48, 8.46, 2.38], [12.3, 0.19, 8.52], [4.63, 2.99, 8.68], [12.22, 7.57, 0.75], [5.31, 11.13, 6.05], [6.59, 2.59, 1.89], [3.59, 9.55, 1.66], [8.49, 4.19, 2.78], [1.26, 12.13, 10.88], [10.76, 5.63, 7.47], [9.07, 7.62, 5.02], [1.98, 11.08, 2.55], [4.49, 11.24, 8.39], [12.25, 10.42, 9.65], [2.09, 8.42, 6.75], [10.6, 9.99, 0.77]], "Ni": [[9.23, 3.36, 11.05], [5.65, 6.53, 0.8], [1.06, 7.74, 10.79], [8.17, 0.64, 3.05], [7.7, 5.53, 5.0], [11.88, 10.1, 7.24], [9.22, 12.01, 0.84], [5.1, 5.5, 8.2], [11.04, 3.32, 6.29], [8.42, 8.34, 9.72], [1.89, 7.32, 4.58], [11.47, 6.09, 11.36], [5.46, 8.3, 2.95], [0.51, 3.62, 4.66], [4.95, 9.46, 10.15], [8.77, 4.27, 7.06], [11.64, 7.63, 5.67], [0.54, 2.05, 9.91], [3.47, 11.99, 4.43], [3.15, 4.23, 7.09], [8.63, 1.72, 7.31]], "Zr": [[1.09, 2.42, 7.14], [6.61, 0.07, 0.98], [3.15, 3.69, 4.49], [0.99, 10.0, 0.2], [9.69, 8.13, 7.62], [11.66, 3.21, 11.82], [7.97, 11.96, 5.46], [3.46, 9.38, 4.55], [5.53, 10.96, 3.22], [0.38, 0.64, 1.17], [3.51, 7.91, 11.81], [1.05, 5.62, 6.33], [5.75, 1.5, 4.22], [10.42, 5.32, 1.31], [9.38, 5.79, 9.99], [4.63, 8.61, 7.54], [8.48, 2.69, 4.91], [10.65, 11.77, 3.09], [2.9, 6.46, 8.93], [5.58, 2.08, 11.31], [3.05, 0.83, 9.28], [2.44, 9.81, 9.59], [4.32, 6.44, 5.63], [1.41, 3.19, 1.93], [7.07, 10.02, 8.14], [0.61, 5.83, 3.05], [9.12, 2.16, 1.07], [1.23, 0.85, 4.24], [3.89, 11.44, 11.9], [8.25, 1.1, 10.46], [10.33, 5.34, 4.78], [4.57, 4.82, 10.86], [8.75, 7.63, 0.2], [2.44, 2.34, 11.7], [10.77, 8.13, 2.92], [10.85, 8.62, 10.77], [7.35, 4.74, 0.08], [0.53, 9.77, 4.52], [6.25, 7.18, 10.25], [5.86, 3.7, 6.35], [6.7, 8.7, 5.16], [1.63, 5.52, 12.11], [7.24, 6.48, 7.35], [4.33, 3.94, 1.21], [3.6, 1.02, 2.04], [8.34, 10.44, 11.27], [10.93, 0.07, 11.18], [11.04, 0.6, 6.0], [9.69, 11.5, 8.4], [5.9, 4.73, 3.52], [3.8, 1.2, 6.44], [1.81, 11.39, 6.91], [6.42, 0.93, 7.97], [7.21, 3.8, 9.16], [10.02, 10.04, 5.49], [0.16, 4.89, 9.35], [8.28, 10.05, 2.52], [7.74, 6.91, 2.67], [0.18, 7.83, 8.38], [10.44, 2.57, 8.74], [6.07, 9.1, 0.52], [11.12, 2.52, 3.34], [3.55, 6.67, 2.53]]}}, "density": {"method": "The volume that VASP's r²SCAN gave after the learned potential's quench.", "known_error": "Against 31 measured amorphous metals it was 3% high on average, and its root-mean-square error in a change was 9%.", "g_per_cm3": 7.19}, "resistivity": {"method": "Calculated by the Kubo–Greenwood formula, in r²SCAN without spin, by our plane-wave PAW DFT code, at 500 eV on a shifted 3×3×3 mesh. The formula's delta function is broadened to a half-width of 0.1 eV at 1/e of its height. The conductivity is averaged over the axes. The structure is VASP's relaxed one, with no thermal motion, so the temperature enters only by the Fermi function. Spin–orbit coupling, localisation beyond the cell, and a real sample's impurities, voids and surfaces are left out.", "known_error": "It narrowly missed our bar on 93 measured amorphous metals with under 40% of Mn, Fe and Co. It was about 10% low on average, and the root-mean-square error of the logarithm was 26% (32% among films), against 53% for one constant. By a split made afterwards, the 71 that are based on transition metals give 21% against 28%, with 83% of clearly different pairs in the right order, where our bar is 85%. All ten that measure over 300 µΩ cm came out at 0.4 to 0.7 of that. Only one of the 93 held nitrogen, and none was a boride or phosphide of an early transition metal.", "at_300_k_microohm_cm": 164.0, "at_other_broadenings_microohm_cm": {"0.05 eV": 164.0, "0.2 eV": 158.0, "0.4 eV": 152.0}, "notes_on_the_results": {"cautions": ["Among the checked alloys that were calculated at 100 to 200 µΩ cm, one constant did as well as this method (22%), so a small difference from another such alloy may not be real."]}}, "density_of_states": {"method": "Our sums over the same levels, in r²SCAN without spin, by our plane-wave PAW DFT code, each broadened by exp(−x²/s²) with s = 0.15 eV, and counting both spins.", "known_error": "It wasn't checked against measurements. A measured Sommerfeld coefficient is larger than the bare one, by the electrons' coupling to vibrations and spins.", "at_the_fermi_level_per_ev_and_atom": 0.92}, "run_times": ["r²SCAN ground state and Kubo–Greenwood sums in our DFT code (102 atoms): 479 s on 16 vCPUs (AMD EPYC)."]}